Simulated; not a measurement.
{"material": "amorphous SiO₂/largely crystalline HfO₂ with an oxide layer of 75% Tb and 25% Ca", "family": "dipole layers between amorphous silica and largely crystalline hafnia", "design": {"dopant": "Tb", "codopant": "Ca", "share": 25}, "added_cations_1e14_per_cm2": {"Ca": 1.81, "Tb": 5.44}, "method": "Learned potentials made this structure. NEP89 quenched the two films, and PET-MAD relaxed them, and then, with every mass set to 25 u, melted the middle of the stack at 5000 K, held it at 3200 K for 4.5 ps, cooled it to 1400 K in 9 ps and then to 100 K, and relaxed it. r²SCAN in our DFT code at 500 eV (PAW, Γ point, dipole correction) then relaxed it for up to 12 steps, towards 0.12 eV/Å. Atoms tagged 0 stayed where the potentials put them, and those tagged 2 moved as one body. The undoped stacks' and crystalline oxides' values were calculated beforehand in our DFT code, with the same PAW files. A threshold shift is the vacuum step of a blank, which is the same stack with a layer of HfO₂, less this stack's. The learned potential is poor for open 4f shells, so it melted Y in place of Tb, and only the DFT relaxation tells the two apart. There Tb is trivalent, with its 4f electrons held in the core, so their levels are left out of the gap.", "check_against_measurements": "This method missed its check: for six elements, differences between mean shifts were 0.32 V off, where 0.25 was allowed and predicting no change gives 0.44. That supports a large change's direction, and not its size. The other quantities are unchecked. No measured shift was compared for Ca. No measured shift was compared for Tb.", "limits": "There is no silicon channel, gate metal or fixed charge, and the layer was put at the interface by hand. The potentials have no explicit long-range electrostatics. PET-MAD's energies favour large dipoles more than r²SCAN's do, so it probably exaggerates differences between layers. The slab's free faces can set its gap. The melt's height is fixed by an assumed volume for each oxide, which the added thickness mostly repeats.", "note": "This is one small glass. Its step scatters from glass to glass by 0.6 to 1.2 V, depending on the layer, so only the mean of many is a prediction. A state's shares are as our DFT code divides it among the atoms, and another division would give other shares.", "caution": "Some of these results are doubtful; see the notes after them.", "zero_of_the_shifts": "The blank only adds HfO₂ to HfO₂, which should shift nothing, yet its vacuum step lies 0.26 ± 0.05 V from that of the stack with no layer, for an unknown cause. So the zero of these shifts is unsure by about that much, and those from the blank were mostly more negative than the measured ones.", "threshold_shift_of_all_cells_V": {"mean": -0.544, "standard_error": 0.074, "cells": 127, "mean_from_the_stack_with_no_layer": -0.282}, "r2SCAN": {"vacuum_step_hafnia_less_silica_eV": -1.12, "slab_gap_eV": 3.891, "highest_filled_state_shares": {"O": 0.95, "Si": 0.0, "Hf": 0.04, "Tb": 0.0, "Ca": 0.0}, "lowest_empty_state_shares": {"O": 0.4, "Si": 0.0, "Hf": 0.6, "Tb": 0.0, "Ca": 0.0}, "threshold_shift_V": -0.302, "largest_force_left_eV_per_angstrom": 0.485, "dopants": {"Ca": {"effective_coordination_number": 4.92, "oxygen_bond_angstrom": 2.341, "share_of_its_oxygens_on_Si": 0.36, "share_of_its_oxygens_on_Hf": 0.73}, "Tb": {"effective_coordination_number": 5.51, "oxygen_bond_angstrom": 2.285, "share_of_its_oxygens_on_Si": 0.41, "share_of_its_oxygens_on_Hf": 0.63}}, "Si_O_Si_bridges": 42, "oxygens_on_one_Si": 12, "O_O_bonds": 0}, "structure_from_the_learned_potentials": {"cell_angstrom": [10.5, 10.5, 29.0], "elements": "O O Si O O O O O O Si Si O Si Si Si O O O Si O O O Si O O O Si Si O O Si O O O Si O Si O O Si O O O O O Si O Si O Si Si O O Si Si Si O O O O O Si O O O O Si Si O O O O Hf Hf O Hf O O Hf O Hf O O Hf Hf O Hf O Hf O O O O O O Hf O O O O O Hf O Hf O O Hf Hf O O Hf O O O O O O O O O Hf O O O O Hf O O Hf Hf Hf O O Hf O Hf Hf O O O O O Hf O O Tb Ca O O Tb O Tb O O Tb O O O Tb Ca O Tb O", "tags": "1000010001111101010001000001111010010001110111011001110010010001001010101112121211112221212222111111221111212121222121221211221211112222222211221111111111111111111", "positions_angstrom": [[5.369, 4.164, 10.125], [2.27, 1.735, 8.32], [4.449, 5.534, 6.122], [8.019, 7.15, 5.13], [8.524, 3.012, 6.354], [10.245, 5.379, 10.343], [5.318, 6.712, 5.381], [0.569, 9.319, 8.57], [6.514, 10.289, 7.62], [3.004, 0.819, 9.478], [2.808, 7.198, 11.929], [5.899, 8.704, 9.728], [1.434, 2.732, 11.058], [6.679, 9.48, 13.01], [6.81, 8.898, 8.437], [2.395, 1.256, 14.436], [5.598, 1.404, 5.757], [8.348, 9.047, 9.07], [6.651, 0.181, 6.022], [6.735, 7.722, 7.327], [9.37, 0.597, 7.773], [5.399, 10.292, 12.383], [8.494, 4.187, 7.467], [1.124, 5.967, 8.245], [9.398, 8.479, 6.82], [2.342, 7.92, 7.098], [1.857, 1.486, 6.732], [9.474, 3.988, 10.088], [4.432, 1.059, 10.177], [1.829, 8.321, 12.552], [3.018, 2.488, 13.586], [7.057, 4.287, 8.167], [8.712, 3.122, 13.705], [2.818, 5.676, 6.028], [5.484, 4.293, 8.512], [1.828, 3.071, 12.58], [4.62, 2.615, 6.255], [8.17, 0.663, 5.585], [8.886, 5.684, 7.05], [5.793, 7.654, 10.959], [2.074, 6.538, 10.628], [6.564, 6.314, 10.447], [1.88, 10.378, 6.5], [4.233, 7.605, 11.288], [10.243, 2.754, 10.905], [1.286, 5.468, 9.78], [4.791, 5.529, 7.717], [8.791, 2.819, 15.308], [4.236, 2.121, 12.6], [1.972, 9.331, 7.733], [1.638, 6.504, 6.779], [8.041, 4.13, 10.824], [6.72, 9.374, 14.592], [6.526, 4.805, 11.097], [9.27, 1.555, 6.45], [6.573, 7.714, 5.708], [3.08, 6.181, 13.168], [0.367, 1.914, 6.173], [4.869, 4.063, 5.522], [6.632, 1.902, 11.454], [4.868, 2.918, 7.856], [9.285, 6.987, 6.168], [3.149, 9.836, 8.725], [6.332, 4.931, 12.684], [9.59, 3.572, 8.495], [6.321, 9.27, 5.235], [5.201, 1.233, 11.633], [9.541, 9.507, 8.076], [1.936, 1.236, 10.68], [3.066, 2.214, 5.935], [1.865, 3.948, 10.037], [0.346, 6.641, 5.777], [5.071, 3.98, 19.891], [8.497, 2.774, 19.855], [9.964, 0.888, 20.252], [3.126, 0.688, 22.333], [6.958, 8.761, 19.836], [8.375, 9.78, 21.854], [5.515, 7.442, 19.538], [6.624, 7.375, 23.868], [10.446, 8.099, 17.502], [6.645, 2.946, 20.562], [0.899, 6.555, 16.555], [6.361, 1.363, 17.283], [10.125, 5.936, 22.344], [3.121, 4.562, 23.818], [8.379, 3.271, 23.441], [10.169, 2.096, 15.771], [4.877, 8.523, 23.438], [8.8, 6.752, 17.317], [1.377, 7.052, 22.052], [4.874, 1.807, 22.048], [4.876, 7.054, 22.05], [3.123, 9.812, 23.801], [8.852, 9.456, 17.515], [8.586, 9.849, 19.517], [8.747, 4.387, 15.823], [3.499, 6.882, 15.88], [1.544, 9.498, 17.959], [1.359, 7.02, 18.957], [10.124, 7.374, 23.867], [3.126, 5.935, 22.344], [2.7, 0.375, 20.069], [1.665, 2.222, 19.645], [6.407, 5.79, 20.282], [10.491, 3.367, 19.419], [6.624, 5.938, 22.342], [0.638, 0.538, 14.94], [10.129, 2.122, 23.861], [8.074, 10.018, 12.39], [8.376, 8.526, 23.439], [5.142, 2.658, 18.31], [8.38, 4.53, 21.862], [1.38, 1.806, 22.042], [1.371, 9.778, 21.854], [4.542, 1.31, 16.298], [6.628, 9.818, 23.81], [6.909, 6.34, 15.193], [4.881, 9.779, 21.855], [10.13, 4.564, 23.819], [1.713, 8.884, 19.855], [3.125, 2.118, 23.868], [7.732, 1.162, 18.875], [5.37, 4.473, 16.45], [4.871, 4.528, 21.862], [4.875, 3.271, 23.443], [5.833, 9.981, 17.552], [6.626, 4.565, 23.812], [2.821, 6.335, 17.716], [3.763, 3.112, 16.733], [7.221, 5.382, 17.067], [4.101, 5.732, 19.206], [8.374, 7.055, 22.05], [10.127, 0.687, 22.335], [6.625, 2.124, 23.864], [1.376, 8.522, 23.439], [6.625, 0.689, 22.336], [3.128, 7.372, 23.87], [10.125, 9.816, 23.81], [8.377, 1.806, 22.048], [10.173, 8.632, 19.637], [7.996, 4.006, 18.339], [1.378, 3.27, 23.44], [1.376, 4.526, 21.859], [0.515, 9.09, 15.474], [8.616, 1.6, 12.186], [10.411, 4.676, 17.545], [3.498, 3.612, 14.673], [3.674, 8.395, 19.193], [8.353, 5.475, 13.817], [6.068, 6.973, 17.711], [4.794, 5.599, 14.564], [2.363, 1.85, 17.798], [10.344, 0.491, 13.217], [1.521, 7.191, 14.587], [2.354, 4.46, 17.383], [6.56, 7.966, 12.355], [3.202, 3.233, 20.191], [7.133, 8.49, 16.477], [10.058, 8.795, 12.527], [7.548, 1.938, 15.814], [3.576, 10.459, 17.918], [9.979, 6.806, 13.614]]}, "structure_after_r2SCAN": {"cell_angstrom": [10.5, 10.5, 29.0], "elements": "O O Si O O O O O O Si Si O Si Si Si O O O Si O O O Si O O O Si Si O O Si O O O Si O Si O O Si O O O O O Si O Si O Si Si O O Si Si Si O O O O O Si O O O O Si Si O O O O Hf Hf O Hf O O Hf O Hf O O Hf Hf O Hf O Hf O O O O O O Hf O O O O O Hf O Hf O O Hf Hf O O Hf O O O O O O O O O Hf O O O O Hf O O Hf Hf Hf O O Hf O Hf Hf O O O O O Hf O O Tb Ca O O Tb O Tb O O Tb O O O Tb Ca O Tb O", "tags": "1000010001111101010001000001111010010001110111011001110010010001001010101112121211112221212222111111221111212121222121221211221211112222222211221111111111111111111", "positions_angstrom": [[5.315, 4.176, 10.109], [2.27, 1.735, 8.32], [4.449, 5.534, 6.122], [8.019, 7.15, 5.13], [8.524, 3.012, 6.354], [10.248, 5.375, 10.347], [5.318, 6.712, 5.381], [0.569, 9.319, 8.57], [6.514, 10.289, 7.62], [2.968, 0.816, 9.494], [2.85, 7.26, 11.798], [5.854, 8.657, 9.677], [1.36, 2.711, 11.043], [6.989, 9.627, 12.62], [6.81, 8.898, 8.437], [2.056, 1.479, 14.696], [5.598, 1.404, 5.757], [8.339, 9.034, 9.048], [6.651, 0.181, 6.022], [6.735, 7.722, 7.327], [9.37, 0.597, 7.773], [5.571, 10.255, 12.132], [8.494, 4.187, 7.467], [1.124, 5.967, 8.245], [9.398, 8.479, 6.82], [2.342, 7.92, 7.098], [1.857, 1.486, 6.732], [9.461, 3.989, 10.087], [4.36, 1.151, 10.228], [1.964, 8.494, 12.325], [2.83, 2.485, 13.667], [7.057, 4.287, 8.167], [8.978, 3.748, 13.531], [2.818, 5.676, 6.028], [5.484, 4.293, 8.512], [1.729, 3.034, 12.566], [4.62, 2.615, 6.255], [8.17, 0.663, 5.585], [8.886, 5.684, 7.05], [5.916, 7.609, 10.906], [2.187, 6.572, 10.479], [6.642, 6.259, 10.371], [1.88, 10.378, 6.5], [4.421, 7.487, 11.436], [10.18, 2.741, 10.909], [1.292, 5.473, 9.777], [4.791, 5.529, 7.717], [8.849, 3.42, 15.109], [3.958, 1.746, 12.791], [1.972, 9.331, 7.733], [1.638, 6.504, 6.779], [8.005, 4.072, 10.796], [7.232, 9.706, 14.188], [6.491, 4.766, 11.074], [9.27, 1.555, 6.45], [6.573, 7.714, 5.708], [2.917, 6.194, 13.027], [0.367, 1.914, 6.173], [4.869, 4.063, 5.522], [6.37, 2.216, 11.75], [4.868, 2.918, 7.856], [9.285, 6.987, 6.168], [3.149, 9.836, 8.725], [6.246, 5.053, 12.627], [9.59, 3.572, 8.495], [6.321, 9.27, 5.235], [5.084, 1.263, 11.719], [9.541, 9.507, 8.076], [1.828, 1.203, 10.647], [3.066, 2.214, 5.935], [1.829, 3.936, 10.051], [0.346, 6.641, 5.777], [5.156, 4.434, 19.404], [8.501, 3.279, 19.472], [10.181, 1.234, 19.764], [3.238, 1.08, 21.829], [7.042, 9.232, 19.274], [8.488, 10.171, 21.351], [5.47, 7.992, 19.229], [6.737, 7.766, 23.364], [10.442, 8.418, 17.096], [6.673, 3.424, 20.205], [0.803, 6.764, 16.303], [6.42, 1.856, 16.881], [10.238, 6.327, 21.841], [3.234, 4.953, 23.314], [8.491, 3.663, 22.937], [10.128, 2.815, 15.912], [4.989, 8.914, 22.935], [8.651, 7.367, 17.043], [1.489, 7.443, 21.548], [4.987, 2.198, 21.544], [4.988, 7.446, 21.546], [3.236, 10.204, 23.297], [9.04, 10.096, 16.982], [8.68, 10.333, 19.027], [8.632, 4.979, 15.602], [3.448, 7.204, 15.6], [1.433, 10.168, 17.432], [1.432, 7.629, 18.495], [10.236, 7.766, 23.363], [3.238, 6.326, 21.841], [2.794, 0.868, 19.62], [1.699, 2.713, 19.307], [6.489, 6.251, 19.713], [10.495, 3.845, 19.13], [6.737, 6.33, 21.838], [0.36, 0.825, 15.478], [10.242, 2.513, 23.357], [8.271, 10.275, 11.869], [8.488, 8.917, 22.936], [5.096, 2.851, 18.043], [8.493, 4.922, 21.358], [1.492, 2.197, 21.539], [1.484, 10.169, 21.35], [4.625, 1.803, 15.868], [6.74, 10.209, 23.307], [6.755, 6.752, 14.98], [4.994, 10.17, 21.351], [10.243, 4.955, 23.315], [1.689, 9.506, 19.326], [3.238, 2.51, 23.364], [7.791, 1.64, 18.498], [5.235, 4.939, 16.466], [4.984, 4.919, 21.358], [4.988, 3.662, 22.939], [5.9, 10.491, 17.107], [6.739, 4.956, 23.309], [2.886, 6.735, 17.476], [3.704, 3.484, 16.523], [7.148, 5.932, 16.868], [3.962, 6.304, 19.197], [8.487, 7.446, 21.546], [10.24, 1.078, 21.831], [6.738, 2.516, 23.36], [1.488, 8.913, 22.935], [6.738, 1.08, 21.832], [3.241, 7.763, 23.367], [10.238, 10.207, 23.306], [8.49, 2.197, 21.544], [10.177, 9.042, 19.173], [7.903, 4.414, 17.991], [1.491, 3.662, 22.937], [1.488, 4.918, 21.356], [0.474, 9.258, 15.18], [8.448, 1.943, 12.38], [10.506, 4.844, 17.134], [3.401, 3.794, 14.495], [3.671, 8.954, 18.712], [8.267, 5.995, 13.544], [5.87, 7.497, 17.381], [4.724, 5.836, 14.353], [2.281, 2.271, 17.424], [9.922, 0.94, 13.811], [1.46, 7.353, 14.327], [2.369, 4.866, 17.241], [6.896, 8.036, 12.148], [3.295, 3.671, 19.748], [7.157, 8.957, 16.18], [10.232, 9.381, 12.742], [7.582, 2.466, 15.361], [3.65, 10.946, 17.466], [9.929, 7.247, 13.375]]}, "notes_on_the_results": {"known_limit": "Where our DFT code holds a lanthanide's 4f shell in the core, it uses pslibrary's PAW files with an added f projector. That projector was set by agreement with VASP, so a repeat in VASP isn't wholly independent. "}, "run_times": ["melt and quench of 2 cells with the learned potential PET-MAD, 64 runs (163 atoms): 2,043 to 5,479 s each on 4 vCPUs (AMD EPYC, Intel Xeon).", "r²SCAN relaxation in our DFT code, 127 runs (163 atoms): 131 to 1,026 s each on 16 vCPUs (AMD EPYC, Intel Xeon).", "HSE06 single point in our DFT code, 4 runs (163 atoms): 568 to 912 s each on 16 vCPUs (AMD EPYC, Intel Xeon)."]}